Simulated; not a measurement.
{"formula": "La2Ni2Zn", "space_group": "C2/c", "property": "Bader charges", "method": {"name": "r²SCAN, with Bader's analysis of the density", "program": "our DFT code", "known_error": "In our tests on over 100 crystals, our DFT code's and VASP's mean charges of an element differed by 0.01 e in the median, and by about 0.3 e at most, in perchlorates, where our DFT code's match a calculation with all the electrons."}, "notes": ["A Bader charge is not an oxidation state: in a salt it's usually smaller, and in an alloy it also counts how the atoms share the space.", "Our own script averages the atoms' charges, and gives any maximum of the density on a bond between two like atoms of a non-metal or metalloid to those atoms.", "Electrons between the atoms, as in an electride, count as an atom's unless the density has a maximum there."], "values": {"mean_charges_e": {"La": 1.15, "Ni": -0.87, "Zn": -0.55}, "mean_basin_volumes_Å3": {"La": 22.9, "Ni": 18.3, "Zn": 19.5}}, "structure": {"cell": {"a": 9.543, "b": 5.566, "c": 7.952, "beta": 105.48}, "sites": [["La", "8f", 0.1467, 0.1597, 0.1473], ["Ni", "8f", 0.1348, 0.3605, 0.5076], ["Zn", "4e", 0, 0.6433, 0.25]], "relaxed_in": "r²SCAN", "starting_structure": "a calculated one from the Alexandria database"}, "ground_state": {"method": "r²SCAN", "program": "our DFT code", "energy_above_hull_meV_per_atom": 0, "magnetic_order": "none"}, "run_times": {"this_property": ["Our DFT code, r²SCAN single point with Bader charges (10 atoms, 486 k-points): 21 s on 16 vCPUs (AMD EPYC)."]}}